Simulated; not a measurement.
{"formula": "ZnP2O6", "space_group": "Cc", "property": "surface energy and band edges", "of": {"face": "(1 0 0)", "terminations": ["half a plane of O, with O at 0.10 Å and 2 P at 1.47 Å beneath it as cut", "O, with O at 0.23 Å, half a plane of O at 1.01 Å and P at 1.24 Å beneath it as cut"]}, "method": {"name": "r²SCAN on a slab, with HSE06 for the band edges that are marked so", "program": "dft", "known_error": "In our tests on ten faces, ionisation energies were on average 0.4 eV off in HSE06 and 0.8 in r²SCAN, and up to 1.1 and 1.7 too low (MgO), and seven faces' affinities 0.3 and 0.4 eV off on average, and up to 0.9 and 1.2; the surface energy is untested."}, "notes": ["The band edges are the crystal's own, and leave out the face's states in the gap, which either side may hold.", "The cut isn't flat, but goes round some atoms.", "The cut breaks 6.4 Zn–O (1.91 to 1.95 Å) bonds per nm², for the two new faces together.", "The slab's two sides differ, so its energy and stress are their means, and any pair of numbers is in the order of the terminations.", "The slab is bare and stoichiometric. A learned potential (PET-OMat) chose its cut and starting positions, from which r²SCAN relaxed it, with its middle held. A reconstruction may have been missed.", "The remaining notes are on the crystal's structure and ground state.", "A real form can lie above another if it is made at high pressure or temperature. DFT can also misrank two forms, as r²SCAN puts rutile above anatase, and hcp Co above bcc.", "The gap in r²SCAN is typically 20 to 30% too narrow, by our tests."], "caution": "The crystal's structure or ground state is in some doubt; see the notes after the results.", "structure": {"cell": {"a": 7.658, "b": 7.628, "c": 16.346, "beta": 92.07}, "sites": [["Zn", "4a", 0, 0.0993, 0], ["Zn", "4a", 0.0896, 0.1937, 0.2155], ["P", "4a", 0.176, 0.2105, 0.7435], ["P", "4a", 0.1893, 0.4806, 0.3554], ["P", "4a", 0.4108, 0.0176, 0.9727], ["P", "4a", 0.4153, 0.2705, 0.108], ["O", "4a", 0.0016, 0.4328, 0.3895], ["O", "4a", 0.0361, 0.3027, 0.6817], ["O", "4a", 0.1177, 0.0316, 0.7657], ["O", "4a", 0.1542, 0.3242, 0.8235], ["O", "4a", 0.2195, 0.3607, 0.2857], ["O", "4a", 0.2204, 0.0371, 0.9563], ["O", "4a", 0.2331, 0.2084, 0.1201], ["O", "4a", 0.3212, 0.4926, 0.4238], ["O", "4a", 0.3515, 0.2314, 0.7088], ["O", "4a", 0.4501, 0.4618, 0.0974], ["O", "4a", 0.478, 0.1515, 0.506], ["O", "4a", 0.4881, 0.1711, 0.0307]], "relaxed_in": "r²SCAN", "starting_structure": "a measured one from the Crystallography Open Database", "slab": {"atoms": 180, "thickness_A": 19.1, "surface_cell": {"a": 7.63, "b": 16.35, "gamma": 90.0}}}, "values": {"mean_surface_energy_J_per_m2": 0.75, "ionisation_energy_eV": [10.63, 10.65], "electron_affinity_eV": [4.98, 5.0], "ionisation_energy_hse06_eV": [11.56, 11.59], "electron_affinity_hse06_eV": [4.61, 4.64], "filled_surface_states_above_valence_top_eV": 1.46, "mean_tensile_surface_stress_averaged_over_directions_N_per_m": 0.0, "outer_atoms_move_out_from_slab_middle_A": [{"O": 0.1}, {"O": -0.05}]}, "ground_state": {"method": "r²SCAN", "program": "dft", "energy_above_hull_meV_per_atom": 15, "magnetic_order": "none"}, "notes_on_the_results": {"notes": ["The remaining notes are on the crystal's structure and ground state.", "The crystal lies 15 meV per atom above another structure of this formula, a measured one (COD 1007095) in space group C2/c."]}, "run_times": {"this_property": ["The learned potential PET-OMat, first guess at the structure, which DFT may not use (36 atoms): 17 s on 4 vCPUs (AMD EPYC).", "The learned potential PET-OMat, screening and relaxations of candidate slabs, 5 runs: from 4.5 min (at most 128 atoms, 1 face) to 14 min (at most 128 atoms, 13 faces) on 16 vCPUs, summing to 43 min.", "r²SCAN single point, 17 runs: from 15 s (36 atoms, 40 k-points) to 10 min (180 atoms, 32 k-points, cell with vacuum) on 16 vCPUs, summing to 50 min.", "r²SCAN relaxation in a fixed cell, 3 runs (3 k-points, cell with vacuum): from 52 s (108 atoms, 8 steps) to 2.5 min (180 atoms, 10 steps) on 16 vCPUs (AMD EPYC), summing to 4.4 min.", "r²SCAN single point with band energies (180 atoms, 6 k-points, bands at 14 k-points, cell with vacuum): 5.5 min on 16 vCPUs (AMD EPYC).", "r²SCAN single point with band energies, 2 runs (36 atoms, bands at 1 k-point): 19 s (16 k-points) and 20 s (15 k-points) on 4 vCPUs (AMD EPYC).", "HSE06 single point with band energies (36 atoms, 15 k-points, bands at 1 k-point): 28 s on 16 vCPUs (AMD EPYC).", "HSE06 single point (108 atoms, 2 k-points, cell with vacuum): 1.9 min on 16 vCPUs (AMD EPYC).", "Together these used 28 vCPU-hours.", "These runs were for 5 cuts of its faces together."]}}